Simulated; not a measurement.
{"formula": "Zn(AsF6)2", "space_group": "P-1", "property": "relaxed structure and formation energy", "method": {"name": "r²SCAN+rVV10", "program": "dft", "known_error": "On layered crystals in our tests, it missed measured formation enthalpies by 0.08 eV per atom and volumes by 1.9% on average; but in 131 F-rich crystals, r²SCAN+rVV10, mostly without a U, made every volume smaller than the measured one, by 6% on average. Its competing phases and elements may have used any of our builds. Put on one zero, their energies agreed within 0.13 meV per atom in nine of ten, but about one magnetic run in fifty ended in another state."}, "notes": ["A learned potential took the relaxation's first steps, and DFT finished it. No distortion of lower symmetry was looked for, except any that an order of spins or orbitals brings, so the crystal may be unstable against one.", "The hull is built from a list of measured and predicted phases of these elements, in the same method. Most of those were relaxed by a learned potential and then loosely by DFT, which in a few left the potential's cell as it was.", "A label such as F1 counts that element's sites, in the structure's order.", "The formation energy is relative to hcp Zn, grey As and F₂ molecules.", "Our list of phases has no other structure of this formula, so none was compared.", "The gap of a halide in r²SCAN+rVV10 is typically 25 to 35% too narrow, by our tests."], "values": {"formation_energy_eV_per_atom": -2.375, "energy_above_hull_meV_per_atom": 0, "cohesive_energy_eV_per_atom": 3.6, "band_gap_eV": 5.35, "gap_is_direct": false, "least_direct_gap_eV": 5.49, "density_g_per_cm3": 4.19, "volume_Å3_per_atom": 11.71, "magnetic_order": "none", "dimensions_of_bonding": 2, "is_polar": false, "nearest_neighbours_Å": {"As–F": 1.68, "Zn–F": 2.03}, "neighbours": {"Zn": "6 F at 2.03 Å [ZnF₆ octahedron]", "As": "6 F at 1.68 to 1.82 Å [AsF₆ octahedron, angles 84 to 96°]", "F1, F4 and F6": "1 As at 1.68 to 1.70 Å", "F2, F3 and F5": "1 As at 1.80 to 1.82 Å and 1 Zn at 2.03 Å (As–F–Zn 135 to 143°)"}, "lowest_mixture_of_other_formulas": [{"formula": "Zn(AsF6)F", "space_group": "Imma", "share_of_atoms": 0.6, "formation_energy_eV_per_atom": -2.404, "structure_is_by_analogy": true}, {"formula": "AsF5", "space_group": "P6_3/mmc", "share_of_atoms": 0.4, "formation_energy_eV_per_atom": -2.247, "structure_is_from": "the Materials Project"}], "energy_above_that_mixture_meV_per_atom": -34}, "structure": {"cell": {"a": 4.804, "b": 5.192, "c": 8.325, "alpha": 74.56, "beta": 89.83, "gamma": 62.46}, "sites": [["Zn", "1a", 0, 0, 0], ["As", "2i", 0.2598, 0.5072, 0.7388], ["F", "2i", 0.0206, 0.2723, 0.4304], ["F", "2i", 0.0051, 0.7221, 0.8674], ["F", "2i", 0.0758, 0.2701, 0.7987], ["F", "2i", 0.437, 0.7295, 0.7132], ["F", "2i", 0.4753, 0.7338, 0.0648], ["F", "2i", 0.4846, 0.736, 0.3586]], "relaxed_in": "r²SCAN+rVV10", "before_relaxation": {"source": "a guess, made by putting other elements into another crystal's structure, and relaxing or resizing it with learned potentials", "space_group": "P-1", "cell": {"a": 4.911, "b": 5.231, "c": 8.609, "alpha": 74.66, "beta": 89.44, "gamma": 62.21}, "sites": [["Zn", "1a", 0, 0, 0], ["As", "2i", 0.2715, 0.4995, 0.7454], ["F", "2i", 0.0069, 0.2863, 0.4162], ["F", "2i", 0.0236, 0.7148, 0.8712], ["F", "2i", 0.093, 0.2628, 0.8076], ["F", "2i", 0.4429, 0.7224, 0.7161], ["F", "2i", 0.4659, 0.7374, 0.0656], ["F", "2i", 0.478, 0.7443, 0.3497]]}}, "notes_on_the_results": {"notes": ["Through its 6 F, Zn shares corners with 6 As. Through its 6 F, As shares corners with 3 Zn.", "The strongest bonds, judged by their lengths, form layers, and the shortest contact between those is F–F at 2.83 Å.", "No moments survive from a start with parallel spins.", "The band gap is indirect, from the zone-boundary point k = (0.5, 0, −0.5) to Γ. The least direct gap lies at a point near k = (0, 0, 0.08). Here k is in the reciprocal axes of the conventional cell."]}, "run_times": {"relaxation_and_ground_state": ["The learned potential PET-MAD, first guess at the structure, which DFT may not use (15 atoms): 13 s on 4 vCPUs (Intel Xeon).", "r²SCAN+rVV10 single point (15 atoms, 60 k-points, spin-polarised): 6 s on 16 vCPUs (AMD EPYC).", "r²SCAN+rVV10 relaxation, 2 runs (15 atoms): 10 s (60 k-points, 8 steps) and 10 s (224 k-points, 2 steps) on 16 vCPUs (AMD EPYC).", "r²SCAN+rVV10 single point with band energies, 3 runs (15 atoms, 60 k-points): from 5 s (bands at 15 k-points) to 10 s (bands at 192 k-points) on 16 vCPUs (AMD EPYC), summing to 24 s.", "Together these used 14 vCPU-minutes."]}}